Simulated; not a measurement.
{"formula": "Cs2Cu2ZrS4", "space_group": "C222", "property": "refractive index and optical absorption", "method": {"name": "r²SCAN+rVV10 by independent particles, moved to HSE06's gap, without excitons, local fields, phonons or spin–orbit coupling", "program": "dft", "known_error": "In our tests on 54 crystals with direct gaps over 1.2 eV, it missed the refractive index measured below the gap by 3% on average, while Abbe numbers were about a quarter too high, and absorption near the edge was often only half the measured."}, "notes": ["The onsets share the error of HSE06's gap. In our tests on nine compounds of Cu with an early transition metal, HSE06 was usually too wide, by 0.3 eV on average, and in two such oxides of Ag it was within 0.25.", "Coordinates of k are in the reciprocal axes of the conventional cell.", "The remaining notes are on the crystal's structure and ground state.", "r²SCAN+rVV10 puts Cu's and Ag's filled d levels too high, so such a compound's gap is typically 0.6 to 1.1 eV too narrow, and can close."], "structure": {"cell": {"a": 5.738, "b": 13.876, "c": 5.742}, "sites": [["Cs", "4k", 0.25, 0.25, 0.2625], ["Cu", "2a", 0, 0, 0], ["Cu", "2c", 0.5, 0, 0.5], ["Zr", "2b", 0, 0.5, 0], ["S", "8l", 0.2512, 0.4078, 0.7501]], "relaxed_in": "r²SCAN+rVV10", "starting_structure": "a calculated one, made by putting other elements into a structure from the Materials Project or the Crystallography Open Database and relaxing it with the learned potential PET-OMat"}, "values": {"refractive_index_at_long_wavelengths": 2.25, "electronic_permittivity": 5.06, "refractive_index_at_589_nm": 2.37, "refractive_index_at_589_nm_by_polarisation": {"along a": 2.43, "along b": 2.24, "along c": 2.43}, "birefringence_at_long_wavelengths": 0.153, "birefringence_at_589_nm": 0.192, "abbe_number": 14, "onset_of_direct_absorption_at_1_per_μm_eV": 3.28, "onset_above_band_gap_eV": 0.26, "onset_of_direct_absorption_at_10_per_μm_eV": 3.93, "direct_absorption_at_589_nm_per_μm": 0, "efficiency_of_an_ideal_solar_cell_0.5_μm_thick_by_direct_absorption_percent": 2.2}, "ground_state": {"method": "r²SCAN+rVV10", "program": "dft", "energy_above_hull_meV_per_atom": 44, "magnetic_order": "none"}, "notes_on_the_results": {"notes": ["Every transition is moved up by 0.94 eV, which makes the least direct gap 3.26 eV, as in HSE06. The band gap in HSE06 is 3.02 eV, and without phonons nothing is absorbed between the two.", "The transition across r²SCAN+rVV10's least direct gap, at the zone-boundary point k = (0, 1, 0), is allowed: its Kane energy 2|p|²/m is 1.63 eV, as a mean over polarisations (2.6 along a, 0.00 along b and 2.3 along c). That is summed over the 2 transitions within about 0.03 eV of the lowest.", "Some polarisation reaches 1 per μm at 3.26 eV, and at 3.45 eV all of them do, a spread of 0.19 eV. By axis, it is first reached at 3.26 eV along a, 3.45 eV along b and 3.27 eV along c.", "Up to 10 eV, the mean ε₂, smoothed by 0.1 eV, has peaks of 7.0 at 4.8 eV and 6.5 at 7.1 eV.", "Sunlight (AM1.5G) offers 1.8 mA/cm² above the band gap of 3.02 eV, of which a film 500 nm thick on a mirror, with no reflection at its front, absorbs 0.9 by direct transitions. With only the radiative loss of a perfect absorber with that gap, a film's efficiency would be 2.2%."]}, "run_times": {"this_property": ["HSE06 single point with band energies (9 atoms, 36 k-points, bands at 5 k-points): 15 s on 16 vCPUs (AMD EPYC).", "r²SCAN+rVV10 single point with independent-particle optics (9 atoms, 72 k-points, 93 bands, k·p interpolation between the k-points): 58 s on 4 vCPUs (Intel Xeon).", "r²SCAN+rVV10 single point with independent-particle optics (9 atoms, 72 k-points, 1 k-point for the optics, 22 empty bands): 43 s on 4 vCPUs (Intel Xeon).", "Together these used 11 vCPU-minutes."]}}